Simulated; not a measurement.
{"formula": "CaZnF4", "space_group": "I4_1/a", "property": "Seebeck coefficient against doping and temperature", "of": {"carriers": "holes"}, "method": {"name": "Boltzmann equation at a constant relaxation time, on r²SCAN's bands with spin–orbit coupling", "program": "The DFT code and BoltzTraP2 26.3.1"}, "notes": ["BoltzTraP2 interpolated the bands from 81 k-points that symmetry leaves distinct, and misses further points near the edges by about 1 meV.", "Each mass is that of one parabolic band with as many holes and the same conductivity or Seebeck coefficient.", "The values without an axis are for grains of all orientations side by side.", "While one sign of carrier conducts, the coefficient depends on how the relaxation time changes with energy, and not on its length. The second set of values has scattering in proportion to the density of states, which in doped crystals missed measurements by more, nearly always falling short, and sometimes had the wrong sign.", "Doping only moves the Fermi level in the static crystal's bands, which is crude at 10²¹ per cm³. Phonon drag and polarons are left out, and whether the crystal can be so doped or so heated isn't calculated.", "The remaining notes are on the crystal's structure and ground state.", "The gap of a halide in r²SCAN is typically 25 to 35% too narrow, by our tests."], "caution": "Some of these results are doubtful; see the notes after them.", "structure": {"origin_choice": 2, "cell": {"a": 5.256, "c": 10.988}, "sites": [["Ca", "4a", 0, 0.25, 0.125], ["Zn", "4b", 0, 0.25, 0.625], ["F", "16f", 0.1795, 0.0095, 0.2857]], "relaxed_in": "r²SCAN", "starting_structure": "a measured one from the Crystallography Open Database"}, "values": {"net_doping_per_cm3": [1e+18, 1e+19, 1e+20, 1e+21], "seebeck_coefficient_microvolt_per_K": {"300 K": [860, 662, 463, 263], "600 K": [884, 685, 487, 286], "900 K": [903, 705, 506, 307]}, "seebeck_coefficient_with_scattering_by_density_of_states_microvolt_per_K": {"300 K": [851, 653, 455, 261], "600 K": [899, 701, 502, 303], "900 K": [925, 726, 528, 329]}, "seebeck_coefficient_by_axis_microvolt_per_K": {"a": {"300 K": [864, 666, 467, 267], "600 K": [887, 689, 490, 290], "900 K": [908, 710, 511, 312]}, "c": {"300 K": [848, 649, 451, 251], "600 K": [870, 672, 474, 273], "900 K": [885, 687, 488, 288]}}, "conductivity_over_relaxation_time_1e18_per_ohm_m_s": {"300 K": [0.0022, 0.022, 0.22, 2.2], "600 K": [0.0016, 0.016, 0.16, 1.5], "900 K": [0.0012, 0.012, 0.12, 1.2]}, "conductivity_over_relaxation_time_by_axis_1e18_per_ohm_m_s": {"a": {"300 K": [0.0025, 0.025, 0.25, 2.4], "600 K": [0.0018, 0.018, 0.18, 1.8], "900 K": [0.0014, 0.014, 0.14, 1.4]}, "c": {"300 K": [0.0017, 0.017, 0.17, 1.6], "600 K": [0.0011, 0.011, 0.11, 1.1], "900 K": [0.00079, 0.0079, 0.078, 0.76]}}, "fermi_level_below_the_valence_band_top_eV": {"300 K": [-0.2, -0.15, -0.09, -0.02], "600 K": [-0.45, -0.34, -0.22, -0.09], "900 K": [-0.71, -0.53, -0.36, -0.17]}, "conductivity_mass_in_electron_masses": {"300 K": [13, 13, 13, 13], "600 K": [18, 18, 18, 18], "900 K": [23, 23, 23, 24]}, "seebeck_mass_in_electron_masses": {"300 K": [17, 17, 17, 16], "600 K": [10, 10, 10, 9.8], "900 K": [7.9, 8.0, 7.9, 7.7]}, "highest_power_factor_over_relaxation_time_1e10_W_per_m_K2_s": {"300 K": 15, "600 K": 13, "900 K": 11}, "doping_at_that_power_factor_per_cm3": {"300 K": 1e+21, "600 K": 1e+21, "900 K": 1e+21}, "seebeck_coefficient_at_that_power_factor_microvolt_per_K": {"300 K": 263, "600 K": 286, "900 K": 307}, "gap_of_these_bands_eV": 6.05}, "ground_state": {"method": "r²SCAN", "program": "dft", "energy_above_hull_meV_per_atom": 13, "magnetic_order": "none"}, "notes_on_the_results": {"notes": ["The holes are so heavy that they may hop rather than move in bands, which the calculation assumes.", "The bands have a gap of 6.05 eV, against a gap of 6.05 eV without spin–orbit coupling.", "Within 0.3 eV of their top, the valence bands have maxima at Γ (one valley), at Γ (one valley, 0.02 eV lower) and at the zone-boundary point k = (0, 0, 1) (one valley, shared by 2 bands, 0.19 eV lower). Here k is in the reciprocal axes of the conventional cell. Valleys with a barrier of under 15 meV between them count as one.", "The highest power factor is sought among the dopings of 10¹⁷ to 10²¹ per cm³ that give the coefficient the carriers' own sign, and leave the Fermi level within 0.5 eV of the gap. At 300, 600 and 900 K it is still rising at one of those limits.", "The remaining notes are on the crystal's structure and ground state.", "Learned potentials relaxed some other structures of this formula and put them higher, and DFT didn't calculate them, so one may still be lower."], "on_the_method": {"known_error": "In our only tests with gaps over 1 eV in r²SCAN, on three oxides and TiCoSb, whose gaps reach 2.2 eV, it fell short of all 14 measured coefficients, typically by a third."}}, "run_times": {"this_property": ["r²SCAN+SOC single point with band energies, 3 runs (12 atoms, 75 k-points): from 10 s (bands at 18 k-points) to 23 s (bands at 52 k-points) on 16 vCPUs (AMD EPYC), summing to 44 s.", "BoltzTraP2, band interpolation and Boltzmann transport (12 atoms, 14 bands, 81 irreducible k-points): 9 s on 4 vCPUs (AMD EPYC).", "BoltzTraP2, band interpolation and search for valleys (12 atoms, 14 bands, 81 irreducible k-points): 4 s on 4 vCPUs (AMD EPYC).", "Together these used 13 vCPU-minutes."]}}